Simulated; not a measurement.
{"formula": "Ag2O", "space_group": "Pn-3m", "property": "point defect", "of": {"defect": "F on O's site"}, "method": {"name": "r²SCAN supercell at one k-point, searched from several starting structures in PBEsol, corrected for its size, and set against HSE06's band edges", "program": "VASP 6.6.1, with our DFT code for the band edges and the permittivity, and pydefect 0.10.1 for the correction", "known_error": "Twenty donors' levels were 0.15 eV from measured ones on average, but the seven deeper than 0.1 eV were 0.4 off and the worst 1.4; formation energies were 0.5 eV off for Schottky and Frenkel pairs, nearly all in halides, and a like calculation of neutral oxygen vacancies was 0.8 eV off."}, "notes": ["Charges from +1 to −1 were calculated, in a supercell of 48 atoms whose images lie 9.5 Å apart. There, at one mean-value k-point, away from Γ, VASP relaxed twelve defect structures with PBEsol, and then, with r²SCAN, the best at each charge that the defect held. A relaxation stops, often at its first step in the second functional, once it is predicted to gain under 4 meV more in the first or 8 meV in the second, and that gain is counted. One that runs out of steps may have up to 50 meV left. The size correction (after Kumagai and Oba) uses a static permittivity of 6.9, from our DFT code's perturbation theory with r²SCAN. That functional gives this crystal a direct gap of only 0.24 eV, so the permittivity is a rough one, from a coarse k-mesh that avoids the points of high symmetry.", "Only the nearest neighbours are listed, so longer bonds may be left out.", "The remaining notes are on the crystal's structure and ground state.", "r²SCAN puts Cu's and Ag's filled d levels too high, so such a compound's gap is typically 0.8 to 1.5 eV too narrow, and can close."], "caution": "Some of these results are doubtful; see the notes after them.", "values": {"stable_charges": null, "transition_levels": null, "formation_energy_with_fermi_level_at_valence_band_top_eV": null, "formation_energy_with_fermi_level_in_mid_gap_eV": null}, "structure": {"origin_choice": 2, "cell": {"a": 4.757}, "sites": [["Ag", "4b", 0, 0, 0], ["O", "2a", 0.25, 0.25, 0.25]], "relaxed_in": "r²SCAN", "starting_structure": "a measured one from the Crystallography Open Database"}, "ground_state": {"method": "r²SCAN", "program": "our DFT code", "energy_above_hull_meV_per_atom": 0, "magnetic_order": "none"}, "notes_on_the_results": {"notes": ["The band edges are HSE06's, by our DFT code, 1.1 eV apart. Aligned by the mean electrostatic potential, HSE06's valence-band top lies 0.60 eV below r²SCAN's, and its conduction-band bottom 0.30 eV above r²SCAN's, whose gap is 0.24 eV with the supercell's settings. Unless it is said below, a deep level stays put while those edges move, so its depth changes by that edge's shift.", "The defect's levels aren't settled, since at a charge of −1 the whole cell rearranged. Started from the same rearrangement, the perfect supercell gains nothing that matters in PBEsol, so the rearrangement is the defect's own, and reaches too far for this cell.", "The study goes on without counting those runs of the defect, so none of the numbers below is settled. As the Fermi level rises through the gap, the defect's charge goes from +1 to 0, then −1. (+1/0) lies 0.35 eV above the valence-band top and 0.79 eV below the conduction-band bottom. (0/−1) lies 0.99 eV above the valence-band top and 0.15 eV below the conduction-band bottom. At a charge of 0 the hole has a wide orbital made of the band's own states, so that hole's energy is counted from the valence-band top, and moves with it from r²SCAN to HSE06. But one of the defect's orbitals is on the border between those that move with their band edge and those that don't, which leaves its donor level (between 0.79 and 1.14 eV below the conduction-band bottom), its deepest level (between 0.00 and 0.35 eV from the nearer band edge) and its formation energy unsettled. A missing state could only deepen the donor level.", "At a charge of +1, it has 4 Ag at 2.19 Å, where O had 4 Ag at 2.06 Å. At a charge of 0, with one unpaired electron, it has 6 Ag at 2.38 to 2.77 Å and 1 O at 2.90 Å, where O had 4 Ag at 2.06 Å (of which 1 Ag is now 3.82 Å away), and lies 1.8 Å off the site. At a charge of −1, it has 2 Ag at 2.03 to 2.41 Å, where O had 4 Ag at 2.06 Å (of which 2 Ag are now 2.48 to 2.61 Å away), and lies 0.6 Å off the site, and 3 Ag atoms have moved 0.8 to 0.9 Å off their sites.", "Formation energy, not settled: 1.35 eV with the Fermi level in mid-gap (1.00 eV at the valence-band top and 1.20 eV at the conduction-band bottom), with chemical potentials, counted from the elements at 0 K, of −2.40 eV for F and −0.30 eV for O, in equilibrium with solid Ag₃O from the Materials Project and solid Ag₂F from the Materials Project. By these energies the crystal can't form from O₂ at 1000 K and 1 bar (−1.10 eV for O), so the growth that needs the least of that gas is taken, whether or not it is the best.", "At a charge of +1 the defect can capture an electron from the conduction-band bottom, which frees 0.79 eV. Its luminescence isn't settled, since its level (+1/0) turns on whether one of its orbitals moves with a band edge, which is in doubt, so these numbers are only for information. The atoms then rearrange, by 19.9 amu^½ Å in mass-weighted distance, and give 1.11 eV to phonons, which is more than that, so it gives off no light. Of that relaxation, 0.02 eV is the correction for the cell's size, mostly for the ions' polarisation beyond it. The motion and its forces are only those within the cell. An atom moves by 1.5 Å or more, so that distance is too long if a like site lies nearer. By the forces that set off that motion, the phonons' mean energy is 4 meV, and so the Huang–Rhys factor is 258. The two states' parabolas cross 0.02 eV up, which is the classical barrier to capture without light. Any error in HSE06's gap passes into these energies.", "At a charge of −1 at least one starting structure didn't settle, or rearranged the whole cell, and is left out.", "These further numbers aren't settled. Another state at a charge of −1 isn't counted, since the whole cell rearranged. If it is counted, then by r²SCAN's own states, at +1, 0 and −1, (+1/−1) lies 0.19 eV above the valence-band top. The formation energy in mid-gap is then 0.81 eV, under the conditions of growth that favour the defect most."]}, "run_times": {"this_property": ["Our DFT code, r²SCAN single point (6 atoms, 5×5×5 k-mesh): 7 s on 4 vCPUs (Intel Xeon).", "Our DFT code, HSE06 single point (6 atoms, 128 k-points): 10 s on 16 vCPUs (AMD EPYC).", "Our DFT code, r²SCAN single point with band energies (6 atoms, 256 k-points, bands at 4 k-points): 9 s on 4 vCPUs (Intel Xeon).", "Our DFT code, r²SCAN DFPT permittivity and Born charges with their ground state (6 atoms, 5×5×5 k-mesh): 2.3 min on 4 vCPUs (Intel Xeon).", "Our DFT code, r²SCAN DFPT Γ-point phonons with their ground state (6 atoms, 5×5×5 k-mesh): 10 min on 4 vCPUs (Intel Xeon).", "pydefect, finite-size charge corrections, 12 runs: 2 to 3 s each on 4 vCPUs (Intel Xeon), summing to 26 s.", "Its runs, timed or not, include those on the perfect crystal, and any on an element, but not those behind its hull of competing phases."]}}